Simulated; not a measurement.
{"formula": "Ca2MnTe3", "space_group": "Cmcm", "property": "orbital make-up of the electronic states", "method": {"name": "r²SCAN+rVV10, with Löwdin's projections of the states", "program": "our DFT code", "known_error": "In our tests on 61 crystals, our DFT code and VASP agreed within 0.05 eV on a centre and 1 point on a share nine times in ten, but another choice of orbitals often changes a share by 10 to 60% of itself, and typically moves a centre by 0.1 eV, or by 0.3 for an early metal's d and 0.7 for a metal's p."}, "notes": ["Our DFT code projects the states on free atoms' orbitals, made orthogonal by Löwdin's method, and our own script averages over energy, so counts and shares are approximate.", "A shell's centre is the mean energy of the middle 80% of its filled states, over all its element's atoms, and its marks are the means around their 10% and 90% points. Its count includes its share of the bonds, so a formally empty shell has one too.", "Energies are from the valence-band top, and states are counted down to −12 eV, or −17 for Te 5s and Te 5p. A shell may have gaps between its marks, so its centre is a mean and needn't be a level. Weight in a distant band can pull a mark far out, and the centre too.", "The shares of the highest filled and the lowest empty state are means over any states that are degenerate with them. Those within 0.3 eV can differ, since a flatter band nearby can outweigh that state.", "The rest of the states lies in shells that aren't named, such as most elements' outer s, or in no orbital, as between the atoms. Most metals' empty p shells aren't projected on, so their neighbours' counts and shares take in part of that weight.", "The empty d shell of Ca is projected on for the shares, and not for the counts.", "The d shell of Ca is wide enough to take in part of the neighbours' states, so its weight in the filled states can be too high.", "These states are calculated without spin–orbit coupling, which would split Te 5p.", "The remaining notes are on the crystal's structure and ground state.", "Without a U, the gap in r²SCAN+rVV10 of a compound with moments on an open d shell can be several times too narrow.", "With spin–orbit coupling a gap in r²SCAN+rVV10 is usually too narrow, so it needn't be nearer the real one than the gap without.", "r²SCAN+rVV10 can choose the wrong magnetic order, or give one to a crystal that really has none."], "caution": "The crystal's structure or ground state is in some doubt; see the notes after the results.", "values": {"filled_shells": {"Mn 3d": {"electrons_per_atom": 5.5, "centre_eV": -2.86, "lower_mark_eV": -3.6, "upper_mark_eV": -0.9}, "Te 5s": {"electrons_per_atom": 1.9, "centre_eV": -10.36, "lower_mark_eV": -10.9, "upper_mark_eV": -8.9}, "Te 5p": {"electrons_per_atom": 5.2, "centre_eV": -1.87, "lower_mark_eV": -3.6, "upper_mark_eV": -0.5}}, "shares_within_0.3_eV_of_the_valence_band_top_percent": {"Te 5p": 73, "Mn 3d": 14, "Ca 3d": 9, "the rest": 3}, "shares_within_0.3_eV_of_the_conduction_band_bottom_percent": {"Mn 3d": 42, "Ca 3d": 39, "Te 5p": 4, "the rest": 15}, "shares_of_the_highest_filled_state_percent": {"Te 5p": 70, "Mn 3d": 18, "Ca 3d": 8, "the rest": 3}, "shares_of_the_lowest_empty_state_percent": {"Ca 3d": 48, "Mn 3d": 36, "Te 5p": 1, "the rest": 15}}, "structure": {"cell": {"a": 4.328, "b": 14.289, "c": 11.849}, "sites": [["Ca", "4a", 0, 0, 0], ["Ca", "4c", 0, 0.2351, 0.25], ["Mn", "4c", 0, 0.5241, 0.25], ["Te", "4c", 0, 0.9079, 0.25], ["Te", "8f", 0, 0.3545, 0.5767]], "relaxed_in": "r²SCAN+rVV10", "starting_structure": "a calculated one from the Open Quantum Materials Database"}, "ground_state": {"method": "r²SCAN+rVV10", "program": "our DFT code", "energy_above_hull_meV_per_atom": 83, "magnetic_order": "antiferromagnetic"}, "notes_on_the_results": {"notes": ["The remaining notes are on the crystal's structure and ground state.", "The ground state's band edges weren't searched for again with spin–orbit coupling, so its gap with that may be too wide."]}, "run_times": {"this_property": ["Our DFT code, r²SCAN+rVV10 single point with density of states, 2 runs (24 atoms, 36 k-points, 280-point k-mesh for the density of states, spin-polarised): 2.5 min each on 16 vCPUs (AMD EPYC).", "Of these, the runs added for the analysis of the shells (methods run: r²SCAN+rVV10) used 41 vCPU-minutes.", "Of these, the runs added for the analysis of the band edges (methods run: r²SCAN+rVV10) used 40 vCPU-minutes.", "A calculation may also rest on runs that weren't added for it."]}}